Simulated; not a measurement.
{"formula": "CsVO3", "space_group": "Pbcm", "property": "the gap in a hybrid whose exact exchange follows the crystal's screening at every distance", "method": {"name": "a range-separated dielectric-dependent hybrid, starting from the crystal as relaxed in r²SCAN", "program": "dft", "run_in": "DD-RSH-CAM with spin–orbit coupling", "in_general": "DD-RSH-CAM (Chen et al., 2018, Phys. Rev. Materials 2, 073803) has full exact exchange at short range, and at long range a share 1/ε∞, by r²SCAN. Elements beyond Ni bring spin–orbit coupling, except beside some lanthanides. Zero-point motion is omitted. On 37 semiconductors without O or Cu, at measured cells, its mean error was 0.16 eV, and plain HSE06's 0.22. Many oxides' gaps are 0.5 to 1 eV too wide. The DFT code gives the permittivity, the screening and the levels. Our own scripts fit the range, and find the band edges, taking levels between the k-mesh's points from a like hybrid of shorter range.", "caveats": ["Where a band edge is made of d levels whose shell isn't full, DD-RSH-CAM's gap can be far too wide: by 1 to 3 eV in the monoxides from MnO to NiO (Liu et al., 2020, J. Phys.: Condens. Matter 32, 015502). In our tests it is 0.7 eV too wide in TiO₂, whose shell is empty, and in LiCoO₂, whose cobalt has no moment, it is 6.5 eV where HSE06 gives 4.2."]}, "notes": ["The DFT code calculated the crystal as relaxed in r²SCAN, with no atom moved, and made its orbitals self-consistent in the dielectric-dependent hybrid DD-RSH-CAM. Here its share of exact exchange falls from 100% at short range to 32.4% at long range, and the rest is PBE's. The share is half way down when two electrons are 0.37 Å apart.", "Where a band edge is made of d levels whose shell isn't full, DD-RSH-CAM's gap can be far too wide: by 1 to 3 eV in the monoxides from MnO to NiO (Liu et al., 2020, J. Phys.: Condens. Matter 32, 015502). In our tests it is 0.7 eV too wide in TiO₂, whose shell is empty, and in LiCoO₂, whose cobalt has no moment, it is 6.5 eV where HSE06 gives 4.2."], "structure": {"cell": {"a": 5.458, "b": 12.305, "c": 5.783}, "sites": [["Cs", "4d", 0.0859, 0.0977, 0.25], ["V", "4d", 0.4494, 0.8279, 0.25], ["O", "4c", 0.4588, 0.25, 0], ["O", "4d", 0.1514, 0.8471, 0.25], ["O", "4d", 0.4102, 0.4451, 0.25]], "relaxed_in": "r²SCAN", "starting_structure": "a measured one from the Crystallography Open Database"}, "values": {"band_gap_by_DD-RSH-CAM_in_eV": 7.07, "excess_of_the_least_direct_gap_over_the_band_gap_by_DD-RSH-CAM_in_eV": 0.04, "electronic_permittivity_by_r²SCAN": 3.08, "inverse_range_of_the_screening_in_Å⁻¹": 1.29}, "notes_on_the_results": {"notes": ["The share at long range is the inverse of the electronic permittivity, which by perturbation theory in r²SCAN is 3.08, the mean of the principal values 2.93, 3.07 and 3.25.", "The inverse range, μ = 1.29 Å⁻¹, is fitted to the screening, as calculated at 1640 wavevectors in the random-phase approximation on r²SCAN's bands.", "Band gap in DD-RSH-CAM, with spin–orbit coupling: 7.07 eV, indirect, from a point near k = (0.5, 0, 0.36) to the zone-boundary point k = (0.5, 0, 0). The least direct gap is 7.11 eV, at the zone-boundary point k = (0.5, 0, 0). Without the coupling the band gap is 7.08 eV. The change that the coupling makes was found on a coarser k-mesh. Here k is in the reciprocal axes of the conventional cell."]}, "run_times": {"this_calculation": ["r²SCAN DFPT permittivity and Born charges with their ground state (20 atoms, 24 k-points, further k-points of its own for the field's response): 8 s on 16 vCPUs (AMD EPYC).", "RPA@r²SCAN dielectric matrix at one q-point with its ground state (20 atoms, 2 k-points, 1,620 empty bands, 150 eV screening cutoff): 70 s on 16 vCPUs (Intel Xeon).", "DD-RSH-CAM single point, 2 runs (20 atoms): 35 s (12 k-points) and 86 s (18 k-points) on 16 vCPUs.", "DD-RSH-CAM's screened stand-in single point with band energies, 2 runs (20 atoms, bands at 7 k-points): 3.1 min (12 k-points) and 4.2 min (18 k-points) on 16 vCPUs (Intel Xeon).", "r²SCAN+SOC single point with band energies (20 atoms, 18 k-points, with a search for the band edges over many further k-points): 21 s on 16 vCPUs (Intel Xeon).", "DD-RSH-CAM+SOC single point (20 atoms, 12 k-points): 9.8 min on 16 vCPUs (Intel Xeon).", "DD-RSH-CAM's screened stand-in+SOC single point with band energies (20 atoms, 12 k-points, bands at 2 k-points): 2.9 min on 32 vCPUs (AMD EPYC).", "Together these used 7.1 vCPU-hours."]}}